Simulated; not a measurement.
{"formula": "Li3Fe2(PO4)2F2", "space_group": "P-1", "property": "magnetic ordering temperature, exchange couplings and magnons", "method": {"name": "r²SCAN+U (U = 2.5 eV on Fe) fit to collinear orders' energies, with a classical Monte Carlo", "program": "The DFT code and UppASD 6.0.2", "known_error": "On oxides and fluorides with a U it was mostly too low, and came within a quarter of the measured ordering temperature for 7 of 9 in our first test but only 1 of 11 in a second, where it gave 0.1 to 2 times the measured one, and it was far too high for a ferromagnetic iodide."}, "notes": ["These values belong to the calculated collinear order, which may well not be the real one, and another order would have others.", "The couplings are from the energies of collinear orders, with the relaxed crystal held. 25 runs were made, in cells of up to 34 atoms. The k-meshes have 60 to 120 points.", "The magnons are from linear spin-wave theory without anisotropy.", "The Curie–Weiss temperature is much rougher than an ordering temperature, and can have the wrong sign where couplings compete.", "A coupling's neighbours are the number of such pairs that an atom of its first site has, on average.", "With a U the couplings and magnons may still be too strong. Classical spins order too low, which can hide that in the temperature.", "An element's sites are numbered as they come in the structure.", "The remaining notes are on the crystal's structure and ground state.", "In our tests on oxides, the gap in r²SCAN with a U missed measured ones by 0.5 eV on average, and was about as often too wide as too narrow.", "r²SCAN+U can choose the wrong magnetic order, or give one to a crystal that really has none."], "caution": "The crystal's structure or ground state is in some doubt; see the notes after the results.", "structure": {"cell": {"a": 5.15, "b": 5.325, "c": 7.284, "alpha": 106.83, "beta": 107.73, "gamma": 97.35}, "sites": [["Li", "1a", 0, 0, 0], ["Li", "2i", 0.2515, 0.4123, 0.3476], ["Fe", "1d", 0.5, 0, 0], ["Fe", "1f", 0.5, 0, 0.5], ["P", "2i", 0.1638, 0.364, 0.7408], ["O", "2i", 0.136, 0.759, 0.4251], ["O", "2i", 0.1653, 0.6623, 0.8381], ["O", "2i", 0.2237, 0.2215, 0.8964], ["O", "2i", 0.3772, 0.3401, 0.6263], ["F", "2i", 0.3477, 0.0827, 0.2443]], "relaxed_in": "r²SCAN+U (U = 2.5 eV on Fe)", "starting_structure": "a calculated one from the Materials Project"}, "values": {"neel_temperature_K": 25, "mean_field_temperature_K": 40, "curie_weiss_temperature_K": -48, "model_keeps_the_order": true, "magnon_bandwidth_meV": 5.6, "fastest_magnon_speed_km_per_s": 3.1, "slowest_magnon_speed_km_per_s": 0.61, "mean_spins_with_what_they_induce_μB": {"Fe1": 4.0, "Fe2": 5.0}, "chief_couplings": [{"pair": "Fe1–Fe2", "distance_Å": 3.64, "neighbours": 2, "spins": "opposed", "J_meV": -2.16}, {"pair": "Fe1–Fe2", "distance_Å": 5.33, "neighbours": 2, "spins": "parallel", "J_meV": -0.84}, {"pair": "Fe1–Fe2", "distance_Å": 5.51, "neighbours": 2, "spins": "parallel", "J_meV": 0.12}, {"pair": "Fe1–Fe2", "distance_Å": 6.2, "neighbours": 2, "spins": "opposed", "J_meV": -2.32}, {"pair": "Fe2–Fe2", "distance_Å": 5.15, "neighbours": 2, "spins": "opposed", "J_meV": -1.5}, {"pair": "Fe2–Fe2", "distance_Å": 5.33, "neighbours": 2, "spins": "opposed", "J_meV": 0.03}, {"pair": "Fe2–Fe2", "distance_Å": 7.28, "neighbours": 2, "spins": "parallel", "J_meV": 0.18}, {"pair": "Fe1–Fe1", "distance_Å": 5.33, "neighbours": 2, "spins": "opposed", "J_meV": -0.95}, {"pair": "Fe1–Fe1", "distance_Å": 6.92, "neighbours": 2, "spins": "parallel", "J_meV": 0.03}, {"pair": "Fe1–Fe1", "distance_Å": 7.28, "neighbours": 2, "spins": "parallel", "J_meV": 0.05}, {"pair": "Fe1–Fe1", "distance_Å": 7.46, "neighbours": 2, "spins": "parallel", "J_meV": 0.04}]}, "ground_state": {"method": "r²SCAN+U", "program": "dft", "energy_above_hull_meV_per_atom": 29, "magnetic_order": "antiferromagnetic", "kind_of_order_is_decided_in_this_method": false}, "notes_on_the_results": {"notes": ["They are fitted to E = −Σ J e·e over pairs of unit vectors, so a positive J favours parallel spins. There are 14 couplings, out to 7.5 Å, which take in those of longer bonds. Of the couplings, 3 are too small to tell from none, and taken as none. The fit has no separate term for 2 bonds within that reach, the shortest at 7.16 Å, so their couplings are either missing or taken in by others. The fit misses the energies by 0.01 meV per spin, where those energies span 11 meV per spin.", "All of one atom's couplings add up to: Fe1 +9.66, Fe2 +10.8 meV. In such a sum each counts as positive where it favours this order. In the model, parallel spins lie 11 meV per spin above this order, with the structure held.", "In the model this order is stable against every small turn, so no spiral, canting or other order lies lower.", "With the same couplings, quantum spins that all had one S would have mean-field and Curie–Weiss temperatures (S + 1)/S times as large as these classical ones. But the model's moments differ in size, and if the real spins do too, no such factor holds.", "The remaining notes are on the crystal's structure and ground state.", "The magnetic order is undecided, since the lowest states are too close to rank with confidence.", "The gap depends on the order: in r²SCAN+U and on the same k-points, another state, with a net moment of 1.0 μB per formula unit, has a gap that is 0.07 eV narrower."]}, "run_times": {"this_property": ["r²SCAN+U single point, 25 runs (spin-polarised): from 16 s (17 atoms, 120 k-points) to 70 s (34 atoms, 72 k-points) on 16 vCPUs (Intel Xeon), summing to 19 min.", "UppASD, classical Heisenberg Monte Carlo temperature scan with the model's ground state and spin waves (4 spins and 30 couplings per cell, supercells of some thousands of spins): 20 s on 16 vCPUs (AMD EPYC).", "Together these used 5.0 vCPU-hours."]}}